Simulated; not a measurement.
{"formula": "Sr4Al6O12Te", "space_group": "I-43m", "property": "effective masses", "method": {"name": "r²SCAN without spin–orbit coupling or phonons, as the bare bands' conductivity masses, averaged over each edge's carriers at 300 K", "program": "The DFT code and BoltzTraP2 26.3.1"}, "notes": ["The distance to the next band is the least at one k-point, among the states within 0.1 eV of the edge.", "Spin–orbit coupling on its heavy atoms can change the masses markedly.", "The remaining notes are on the crystal's structure and ground state.", "The gap in r²SCAN is typically 20 to 30% too narrow, by our tests.", "With spin–orbit coupling a gap in r²SCAN is usually too narrow, so it needn't be nearer the real one than the gap without."], "caution": "Some of these results are doubtful; see the notes after them.", "structure": {"cell": {"a": 9.393}, "sites": [["Sr", "8c", 0.2075, 0.2075, 0.2075], ["Al", "12d", 0.25, 0.5, 0], ["O", "24g", 0.1563, 0.1563, 0.465], ["Te", "2a", 0, 0, 0]], "relaxed_in": "r²SCAN", "starting_structure": "a calculated one from the Materials Project"}, "values": {"electron_mass_mₑ": 0.39, "electron_density_of_states_mass_mₑ": 0.38, "effective_density_of_conduction_states_at_300_K_per_cm3": 6e+18, "conduction_bottom_at": "Γ", "distance_to_the_next_conduction_band_eV": 1.52, "hole_mass_mₑ": 9.3, "hole_density_of_states_mass_mₑ": 20, "effective_density_of_valence_states_at_300_K_per_cm3": 2.3e+21, "valence_top_at": "N", "distance_to_the_next_valence_band_eV": 0.0}, "ground_state": {"method": "r²SCAN", "program": "dft", "energy_above_hull_meV_per_atom": 0, "magnetic_order": "none"}, "notes_on_the_results": {"notes": ["The valence band comes within 0.02 eV of its top at Γ too."], "on_the_method": {"known_error": "We have no test on bands as narrow as its holes', whose masses depend strongly on the functional, and whose real carriers often hop as small polarons, while in our tests the electrons' masses of 12 semiconductors were 8% off HSE06's."}}, "run_times": {"this_property": ["r²SCAN single point with band energies, 3 runs (23 atoms, 3×3×3 k-mesh): from 7 s (bands at 1 k-point) to 15 s (bands at 11 k-points) on 4 vCPUs (AMD EPYC), summing to 35 s.", "r²SCAN single point with band energies, 4 runs (23 atoms, 3×3×3 k-mesh): from 11 s (bands at 61 k-points) to 2.2 min (bands at 320 k-points) on 16 vCPUs, summing to 4.3 min.", "BoltzTraP2, band interpolation and Boltzmann transport (23 atoms, 4 bands, 121 irreducible k-points): 5 s on 4 vCPUs (AMD EPYC).", "Together these used 71 vCPU-minutes."]}}